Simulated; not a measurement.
{"formula": "SrPt2Sn2", "space_group": "P2_1/m", "property": "plasma frequency and Fermi velocity", "method": {"name": "r²SCAN", "program": "The DFT code and BoltzTraP2 26.3.1", "known_error": "In our tests on 28 metals, its plasma frequencies missed the measured ones by 13% in the median and were mostly too high, most of all in the magnets Fe and FeSn, at 1.7 and 2.6 times the measured."}, "notes": ["BoltzTraP2 interpolated the bands from 1810 irreducible k-points. The sums over the Fermi surface are at 300 K, without spin–orbit coupling. The plasma frequency is Drude's, unscreened. All electrons are taken to have one mean free path λ, which isn't calculated. Correlations that make electrons heavier are left out."], "structure": {"cell": {"a": 4.792, "b": 4.656, "c": 10.421, "beta": 92.88}, "sites": [["Sr", "2e", 0.2358, 0.25, 0.2462], ["Pt", "2e", 0.2694, 0.25, 0.6279], ["Pt", "2e", 0.8189, 0.25, 0.0032], ["Sn", "2e", 0.3048, 0.25, 0.8844], ["Sn", "2e", 0.7553, 0.25, 0.5031]], "relaxed_in": "r²SCAN", "starting_structure": "a calculated one from the Open Quantum Materials Database"}, "values": {"plasma_frequency_eV": 4.23, "rms_fermi_velocity_1e5_m_per_s": 6.36, "resistivity_times_mean_free_path_1e-16_ohm_m2": 18.3, "lowest_plasma_frequency_eV": 2.98, "highest_plasma_frequency_eV": 5.06, "resistivity_times_mean_free_path_along_best_axis_1e-16_ohm_m2": 12.8, "resistivity_times_mean_free_path_along_worst_axis_1e-16_ohm_m2": 40.1}, "ground_state": {"method": "r²SCAN", "program": "dft", "energy_above_hull_meV_per_atom": 0, "magnetic_order": "none"}, "notes_on_the_results": {"notes": ["The plasma frequency is 5.06 eV along b, 4.38 at 4° from a and 2.98 at 4° from the normal to the ab plane, with a root mean square of 4.23. On their own k-mesh, these sums have 0.39 states per eV and atom at the Fermi level.", "The resistivity times λ is 12.8 × 10⁻¹⁶ Ω m² along b, 16.5 at 3° from a and 40.1 at 3° from the normal to the ab plane, with a harmonic mean of 18.3."]}, "run_times": {"this_property": ["r²SCAN single point with band energies, 8 runs (10 atoms, 196 k-points): from 15 s (bands at 100 k-points) to 34 s (bands at 905 k-points) on 16 vCPUs (AMD EPYC), summing to 3.1 min.", "BoltzTraP2, band interpolation and Boltzmann transport, 4 runs (10 atoms, 8 bands): from 4 s (100 irreducible k-points) to 15 s (1,810 irreducible k-points) on 4 vCPUs (AMD EPYC), summing to 31 s.", "Together these used 51 vCPU-minutes."]}}